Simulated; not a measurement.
{"formula": "Sc4Ru5Al", "space_group": "P4/mmm", "property": "orbital make-up of the electronic states", "method": {"name": "r²SCAN, with Löwdin's projections of the states", "program": "our DFT code", "known_error": "In our tests on 61 crystals, our DFT code and VASP agreed within 0.05 eV on a centre and 1 point on a share nine times in ten, but another choice of orbitals often changes a share by 10 to 60% of itself, and typically moves a centre by 0.1 eV, or by 0.3 for an early metal's d and 0.7 for a metal's p."}, "notes": ["Our DFT code projects the states on free atoms' orbitals, made orthogonal by Löwdin's method, and our own script averages over energy, so counts and shares are approximate.", "A shell's centre is the mean energy of the middle 80% of its filled states, over all its element's atoms, and its marks are the means around their 10% and 90% points. Its count includes its share of the bonds, so a formally empty shell has one too.", "Energies are from the Fermi level, and states are counted down to −12 eV, or −17 for Sc 3d and Al 3p. A shell may have gaps between its marks, so its centre is a mean and needn't be a level. Weight in a distant band can pull a mark far out, and the centre too.", "Densities of states are of both spins, and are converged to about 5%, except beside narrow peaks and in dips. Those at the Fermi level are averaged over about 0.1 eV, so beside a steep edge they take in its tail.", "The rest of the states lies in shells that aren't named, such as most elements' outer s, or in no orbital, as between the atoms. Most metals' empty p shells aren't projected on, so their neighbours' counts and shares take in part of that weight.", "The d shell of Sc is wide enough to take in part of the neighbours' states, so its weight in the filled states and at the Fermi level can be too high."], "caution": "The crystal's structure or ground state is in some doubt; see the notes after the results.", "values": {"filled_shells": {"Sc 3d": {"electrons_per_atom": 1.8, "centre_eV": -1.84, "lower_mark_eV": -3.3, "upper_mark_eV": -0.4}, "Ru 4d": {"electrons_per_atom": 7.6, "centre_eV": -1.74, "lower_mark_eV": -3.3, "upper_mark_eV": -0.4}, "Al 3p": {"electrons_per_atom": 2.0, "centre_eV": -3.2, "lower_mark_eV": -5.9, "upper_mark_eV": -0.7}}, "states_at_the_fermi_level_per_eV_per_atom": 0.82, "mean_states_per_eV_per_atom_in_ranges_from_the_fermi_level": {"−1.5 to 0 eV": 1.43, "−0.3 to 0 eV": 1.08, "0 to 0.3 eV": 0.61, "0 to 1.5 eV": 0.33}, "shares_at_the_fermi_level_percent": {"Ru 4d": 66, "Sc 3d": 17, "Al 3p": 2, "the rest": 14}, "states_at_the_fermi_level_per_eV_per_atom_of_its_element": {"Sc 3d": 0.34, "Ru 4d": 1.09, "Al 3p": 0.2}}, "structure": {"cell": {"a": 3.164, "c": 15.685}, "sites": [["Sc", "2g", 0, 0, 0.1025], ["Sc", "2g", 0, 0, 0.3076], ["Ru", "1c", 0.5, 0.5, 0], ["Ru", "2h", 0.5, 0.5, 0.2051], ["Ru", "2h", 0.5, 0.5, 0.4112], ["Al", "1b", 0, 0, 0.5]], "relaxed_in": "r²SCAN", "starting_structure": "a calculated one from the Alexandria database"}, "ground_state": {"method": "r²SCAN", "program": "our DFT code", "energy_above_hull_meV_per_atom": 18, "magnetic_order": "ferromagnetic", "kind_of_order_is_decided_in_this_method": false}, "notes_on_the_results": {"notes": ["Within 1.5 eV of the Fermi level the density of states, per eV and atom and averaged over about 0.1 eV, is highest (1.63) at −1.35 eV. Within 1.5 eV of the Fermi level it is lowest (0.12) at +1.40 eV.", "The remaining notes are on the crystal's structure and ground state.", "The magnetic order is undecided, since the lowest states are too close to rank with confidence. DFT often gives a metal weak moments that the real one lacks, so this one's may not be real."]}, "run_times": {"this_property": ["Our DFT code, r²SCAN single point with density of states, 2 runs (10 atoms, 2,205-point k-mesh for the density of states, spin-polarised): 38 s (363 k-points) and 84 s (1,156 k-points) on 16 vCPUs (AMD EPYC)."]}}